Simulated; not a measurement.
{"formula": "HgMn3Cl8", "space_group": "R-3m", "property": "refractive index and optical absorption", "method": {"name": "r²SCAN+U+rVV10 by independent particles, moved to HSE06's gap, without excitons, local fields, phonons or spin–orbit coupling", "program": "dft", "known_error": "We have no test on magnets, and in our tests on 54 other crystals with direct gaps over 1.2 eV, it missed the refractive index measured below the gap by 3% on average."}, "notes": ["In a magnet one shift for all transitions is crude, and those within an ion's own shell, which colour many such crystals, are missing. Local fields would lower the index and the absorption most for light polarised perpendicular to its layers. In our tests on four layered semiconductors, that index less the one within the layers was 0.2 to 0.6 too high, so a large birefringence may be half the real one, and a small one many times too small or of the wrong sign. If p, d or f levels of Hg form a band edge, spin–orbit coupling mixes them, which can brighten a weak or forbidden transition, though not one that parity forbids, and can shrink the spread between polarisations.", "The onsets share the error of HSE06's gap. We have no test on such magnets, and in our tests on 44 magnetic insulators of 3d metals HSE06 missed the measured gap by 0.7 eV on average.", "The remaining notes are on the crystal's structure and ground state.", "In our tests on five chlorides and bromides, the gap in r²SCAN with a U was up to 1.5 eV too narrow.", "r²SCAN+U+rVV10 can choose the wrong magnetic order, or give one to a crystal that really has none."], "caution": "The crystal's structure or ground state is in some doubt; see the notes after the results.", "values": {"refractive_index_at_long_wavelengths": 1.87, "electronic_permittivity": 3.5, "refractive_index_at_589_nm": 1.91, "refractive_index_at_589_nm_by_polarisation": {"across c": 1.93, "along c": 1.86}, "birefringence_at_long_wavelengths": 0.06, "birefringence_at_589_nm": 0.066, "abbe_number": 32, "onset_of_direct_absorption_at_1_per_μm_eV": 4.29, "onset_above_band_gap_eV": 1.03, "onset_of_direct_absorption_at_10_per_μm_eV": 5.27, "direct_absorption_at_589_nm_per_μm": 0, "efficiency_of_an_ideal_solar_cell_0.5_μm_thick_by_direct_absorption_percent": 0.1}, "structure": {"cell": {"a": 7.497, "c": 17.432}, "sites": [["Hg", "3a", 0, 0, 0], ["Mn", "9e", 0.5, 0, 0], ["Cl", "6c", 0, 0, 0.2538], ["Cl", "18h", 0.1595, 0.8405, 0.5855]], "relaxed_in": "r²SCAN+U+rVV10 (U = 1.7 eV on Mn)", "starting_structure": "a calculated one from the Alexandria database"}, "ground_state": {"method": "r²SCAN+U+rVV10", "program": "dft", "energy_above_hull_meV_per_atom": 15, "magnetic_order": "antiferromagnetic", "kind_of_order_is_decided_in_this_method": false}, "notes_on_the_results": {"notes": ["Every transition is moved up by 0.86 eV, which makes the least direct gap 3.26 eV, as in HSE06. That is also its band gap.", "The transition across r²SCAN+U+rVV10's least direct gap is forbidden or nearly so: its Kane energy 2|p|²/m is under 0.01 eV. The first transition at that point whose mean Kane energy is 1 eV or more lies 1.35 eV higher.", "Direct absorption that is under 1 per μm, but can still matter in a thick piece, begins at the least direct gap of 3.26 eV.", "Some polarisation reaches 1 per μm at 4.25 eV, and at 4.46 eV all of them do, a spread of 0.21 eV. By axis, it is first reached at 4.46 eV across c and 4.25 eV along c.", "Up to 10 eV, the mean ε₂, smoothed by 0.1 eV, has peaks of 2.4 at 6.0 eV and 4.4 at 8.9 eV.", "The remaining notes are on the crystal's structure and ground state.", "The crystal's relaxation began in space group C2/m with 12 atoms in the primitive cell, and ended within 0.03 Å of the higher symmetry of space group R-3m.", "The magnetic order is undecided, since the lowest states are too close to rank with confidence.", "The gap depends on the order: in r²SCAN+U+rVV10 and on the same k-points, another state, with a net moment of 15.0 μB per formula unit, has a gap that is 0.09 eV narrower."]}, "run_times": {"this_property": ["HSE06 single point with band energies (24 atoms, 16 k-points, bands at 2 k-points, spin-polarised): 45 s on 16 vCPUs (AMD EPYC).", "r²SCAN+U+rVV10 single point with independent-particle optics (24 atoms, 98 k-points, 255 bands, k·p interpolation between the k-points, spin-polarised): 75 s on 16 vCPUs (AMD EPYC).", "r²SCAN+U+rVV10 single point with independent-particle optics (24 atoms, 98 k-points, 1 k-point for the optics, 71 empty bands, spin-polarised): 53 s on 16 vCPUs (Intel Xeon).", "Together these used 46 vCPU-minutes."]}}